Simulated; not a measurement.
{"formula": "Sc4Pd3Cu", "space_group": "P4/mmm", "property": "electric field gradients and quadrupole couplings", "method": {"name": "r²SCAN", "program": "our DFT code", "known_error": "In our tests on 74 crystals, 83 quadrupole couplings of various elements lay typically 10% from the measured ones, and within 25% four times in five, though small ones can be far off."}, "notes": ["The gradients are for atoms at rest. Vzz is the tensor's principal value of largest size. A coupling is the size of eQVzz/h, for the isotope's tabulated quadrupole moment Q (Stone, IAEA, INDC(NDS)-0833, 2021). A site's number counts its element's sites in the structure's order."], "caution": "Some of these results are doubtful; see the notes after them.", "values": {"sites": {"Sc1": {"Vzz_1e21_V_per_m2": 0.5, "asymmetry": 0.0, "isotope": "45Sc", "quadrupole_coupling_size_MHz": 2.66, "highest_NQR_line_MHz": 0.57}, "Sc2": {"Vzz_1e21_V_per_m2": -0.2, "asymmetry": 0.0, "isotope": "45Sc", "quadrupole_coupling_size_MHz": 1.07, "highest_NQR_line_MHz": 0.229}, "Pd1": {"Vzz_1e21_V_per_m2": -1.3, "asymmetry": 0.0, "isotope": "105Pd", "quadrupole_coupling_size_MHz": 20.7, "highest_NQR_line_MHz": 6.21}, "Pd2": {"Vzz_1e21_V_per_m2": -1.02, "asymmetry": 0.0, "isotope": "105Pd", "quadrupole_coupling_size_MHz": 16.3, "highest_NQR_line_MHz": 4.89}, "Cu": {"Vzz_1e21_V_per_m2": 1.31, "asymmetry": 0.0, "Vzz_axis": "along c", "isotope": "63Cu", "quadrupole_coupling_size_MHz": 6.95, "highest_NQR_line_MHz": 3.47}}}, "structure": {"cell": {"a": 3.291, "c": 13.032}, "sites": [["Sc", "2g", 0, 0, 0.126], ["Sc", "2g", 0, 0, 0.3782], ["Pd", "1c", 0.5, 0.5, 0], ["Pd", "2h", 0.5, 0.5, 0.2494], ["Cu", "1d", 0.5, 0.5, 0.5]], "relaxed_in": "r²SCAN", "starting_structure": "a calculated one from the Alexandria database"}, "ground_state": {"method": "r²SCAN", "program": "our DFT code", "energy_above_hull_meV_per_atom": 0, "magnetic_order": "none"}, "notes_on_the_results": {"notes": ["By Löwdin's projections, Cu's d orbitals hold 9.69 electrons, and dxy + dx²−y² − (dxz + dyz)/2 − dz² is −0.01, with z along the axis of Vzz. These counts move charge from anions to cations, so they compare only between sites with like neighbours, and to about 0.03 electron. A positive imbalance makes Vzz more positive, but uneven p orbitals, which aren't counted, often outweigh it.", "The gradient at Pd1 and Pd2 is what is left of large parts that cancel. In our repeats of gradients over 0.3 × 10²¹ V/m² that passed our other checks, our DFT code's and VASP's sizes differed by over a quarter at 3 of 36 sites of Pd and 12 of 55 of Pt.", "At Sc1, Sc2, Pd1 and Pd2, a coarser mesh of k-points may change the gradient by up to a quarter, or by 0.04 × 10²¹ V/m² where it is small."]}, "run_times": {"this_property": ["Our DFT code, r²SCAN single point with electric field gradients (8 atoms, 2,888 k-points): 15 s on 16 vCPUs (AMD EPYC).", "Our DFT code, r²SCAN single point with electric field gradients (8 atoms, 1,350 k-points): 29 s on 4 vCPUs (AMD EPYC).", "Our DFT code, r²SCAN single point (8 atoms, 676 k-points): 28 s on 4 vCPUs (AMD EPYC).", "Together these used 7.8 vCPU-minutes."]}}